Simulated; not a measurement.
{"material": "amorphous SiO₂/largely crystalline HfO₂ with an oxide layer of 75% Ba and 25% Y", "family": "dipole layers between amorphous silica and largely crystalline hafnia", "design": {"dopant": "Ba", "codopant": "Y", "share": 25}, "added_cations_1e14_per_cm2": {"Ba": 5.44, "Y": 1.81}, "method": "Learned potentials made this structure. NEP89 quenched the two films, and PET-MAD relaxed them, and then, with every mass set to 25 u, melted the middle of the stack at 5000 K, held it at 3200 K for 4.5 ps, cooled it to 1400 K in 9 ps and then to 100 K, and relaxed it. r²SCAN at 500 eV (PAW, Γ point, dipole correction) then relaxed it for up to 12 steps, towards 0.12 eV/Å. Atoms tagged 0 stayed where the potentials put them, and those tagged 2 moved as one body. The undoped stacks' and crystalline oxides' values were calculated beforehand in the DFT code, with the same PAW files. A threshold shift is the vacuum step of a blank, which is the same stack with a layer of HfO₂, less this stack's.", "check_against_measurements": "This method missed its check: for six elements, differences between mean shifts were 0.32 V off, where 0.25 was allowed and predicting no change gives 0.44. That supports a large change's direction, and not its size. The other quantities are unchecked. No measured shift was compared for Ba. Measured with Y alone, in other stacks: −0.14 V for 0.1 nm of its oxide, and −0.22 V for 0.7 nm (Zheng et al., IEEE Transactions on Electron Devices, 2022).", "limits": "There is no silicon channel, gate metal or fixed charge, and the layer was put at the interface by hand. The potentials have no explicit long-range electrostatics. PET-MAD's energies favour large dipoles more than r²SCAN's do, so it probably exaggerates differences between layers. The slab's free faces can set its gap. The melt's height is fixed by an assumed volume for each oxide, which the added thickness mostly repeats.", "note": "This is one small glass. Its step scatters from glass to glass by 0.6 to 1.2 V, depending on the layer, so only the mean of many is a prediction. A state's shares are as the DFT code divides it among the atoms, and another division would give other shares.", "zero_of_the_shifts": "The blank only adds HfO₂ to HfO₂, which should shift nothing, yet its vacuum step lies 0.26 ± 0.05 V from that of the stack with no layer, for an unknown cause. So the zero of these shifts is unsure by about that much, and those from the blank were mostly more negative than the measured ones.", "threshold_shift_of_all_cells_V": {"mean": -1.22, "standard_error": 0.086, "cells": 128, "mean_from_the_stack_with_no_layer": -0.955}, "r2SCAN": {"vacuum_step_hafnia_less_silica_eV": -1.652, "slab_gap_eV": 2.757, "highest_filled_state_shares": {"O": 0.94, "Si": 0.02, "Hf": 0.0, "Ba": 0.02, "Y": 0.02}, "lowest_empty_state_shares": {"O": 0.44, "Si": 0.0, "Hf": 0.55, "Ba": 0.0, "Y": 0.0}, "threshold_shift_V": 0.625, "largest_force_left_eV_per_angstrom": 0.108, "dopants": {"Ba": {"effective_coordination_number": 5.38, "oxygen_bond_angstrom": 2.705, "share_of_its_oxygens_on_Si": 0.5, "share_of_its_oxygens_on_Hf": 0.5}, "Y": {"effective_coordination_number": 5.56, "oxygen_bond_angstrom": 2.306, "share_of_its_oxygens_on_Si": 0.36, "share_of_its_oxygens_on_Hf": 0.55}}, "Si_O_Si_bridges": 43, "oxygens_on_one_Si": 10, "O_O_bonds": 0}, "structure_from_the_learned_potentials": {"cell_angstrom": [10.5, 10.5, 30.0], "elements": "O Si O Si O O O O O O Si O Si O O O O Si O Si O O O Si O O Si O O O O Si Si Si O O Si O Si O O O O O O O Si Si Si O Si O Si Si O Si O O O O Si O Si Si O O O O O O Si O O Hf O O O O O O O Hf O O Hf O O Hf Hf Hf Hf O O O O O Hf O O O O O Hf O Hf Hf Hf O Hf O Hf Hf O O O Hf O Hf Hf O O O O Hf O O O O O O Hf O O Hf O O Hf O O Hf Hf O O O Ba Ba O Ba Ba O O O Y Y Ba O O O O Ba O", "tags": "10001100010110110101101110011001111100011100111000100111100001000000010011211212221112221112221121211221212112211211211221221222211222112112221111111111111111111", "positions_angstrom": [[1.068, 3.496, 10.451], [8.499, 0.38, 6.655], [6.005, 5.307, 8.248], [9.253, 5.872, 7.19], [6.921, 0.971, 10.103], [7.907, 6.174, 10.706], [2.183, 1.842, 8.436], [8.112, 10.235, 8.099], [0.698, 2.908, 6.516], [6.918, 3.832, 10.211], [9.8, 2.844, 7.363], [0.136, 5.896, 10.303], [0.96, 2.131, 9.56], [5.594, 0.103, 7.629], [2.696, 5.305, 11.395], [1.076, 0.925, 10.635], [1.512, 9.627, 8.105], [9.188, 8.739, 12.039], [10.091, 1.973, 8.699], [9.265, 6.741, 10.033], [4.333, 3.81, 9.964], [7.318, 10.379, 5.643], [5.995, 9.21, 9.666], [10.42, 6.48, 13.662], [7.814, 9.624, 12.047], [7.854, 5.862, 6.358], [1.434, 7.113, 6.341], [8.058, 5.456, 18.324], [2.908, 8.534, 10.016], [1.994, 0.681, 6.076], [9.397, 4.352, 7.729], [0.103, 0.737, 11.943], [2.094, 8.381, 14.858], [1.093, 4.971, 11.217], [5.44, 5.463, 11.618], [0.752, 1.532, 13.182], [5.011, 2.874, 6.44], [5.503, 6.865, 6.14], [4.252, 7.87, 6.148], [9.468, 8.247, 10.539], [0.344, 1.126, 15.717], [6.825, 1.468, 12.835], [9.069, 6.907, 8.454], [4.816, 9.271, 5.432], [10.431, 9.71, 12.396], [1.99, 9.941, 14.39], [4.12, 4.432, 11.483], [2.5, 8.381, 8.496], [2.096, 2.129, 6.832], [8.59, 2.023, 6.633], [1.483, 0.982, 14.587], [5.71, 4.23, 5.859], [5.738, 3.947, 9.124], [7.067, 4.961, 11.419], [7.721, 4.511, 12.753], [7.561, 0.743, 11.622], [1.223, 7.413, 13.856], [1.685, 7.072, 7.961], [0.053, 6.23, 6.222], [9.991, 10.393, 6.349], [1.025, 9.971, 6.575], [4.077, 3.4, 12.685], [6.66, 10.376, 8.811], [6.28, 5.552, 6.647], [3.852, 8.416, 7.615], [5.303, 1.534, 5.558], [3.381, 3.003, 6.406], [5.571, 2.79, 7.985], [1.128, 8.597, 5.746], [3.568, 7.752, 14.884], [5.718, 0.02, 6.006], [2.946, 6.941, 5.655], [6.561, 9.636, 18.785], [8.288, 0.316, 19.041], [6.413, 9.186, 22.748], [2.05, 0.042, 18.337], [6.214, 3.661, 18.866], [6.41, 3.94, 22.749], [5.278, 3.155, 15.73], [8.163, 3.614, 24.56], [8.162, 8.865, 24.561], [4.66, 5.054, 23.043], [4.67, 1.808, 20.374], [1.461, 2.361, 20.278], [2.846, 0.963, 20.051], [9.911, 9.188, 22.745], [1.169, 1.171, 24.508], [8.161, 10.303, 23.035], [10.164, 5.315, 16.984], [10.126, 3.046, 20.633], [6.161, 5.767, 19.328], [9.914, 1.213, 22.554], [4.663, 1.171, 24.507], [2.909, 3.941, 22.75], [4.964, 0.449, 16.08], [9.63, 9.547, 18.422], [4.663, 10.302, 23.036], [5.04, 4.73, 20.864], [1.16, 3.612, 24.568], [2.37, 7.725, 19.197], [8.039, 2.254, 20.29], [6.412, 6.464, 22.558], [2.911, 7.718, 24.139], [8.22, 4.696, 20.969], [2.911, 2.465, 24.135], [8.191, 3.298, 18.269], [9.912, 2.467, 24.136], [9.127, 3.638, 16.561], [0.93, 8.818, 18.21], [1.157, 8.865, 24.562], [1.162, 5.052, 23.042], [9.382, 6.062, 20.003], [8.011, 10.082, 20.935], [2.914, 1.218, 22.547], [1.396, 4.399, 16.947], [3.175, 8.214, 20.878], [4.657, 3.612, 24.563], [6.455, 8.782, 20.517], [5.184, 1.978, 17.227], [9.915, 3.937, 22.749], [8.155, 1.175, 24.505], [0.684, 4.985, 20.958], [1.168, 6.424, 24.511], [1.16, 10.304, 23.034], [10.454, 6.822, 18.417], [2.916, 6.468, 22.555], [2.91, 9.192, 22.753], [9.911, 6.463, 22.558], [8.163, 6.423, 24.513], [1.712, 9.874, 20.848], [6.139, 2.93, 20.804], [6.41, 1.214, 22.549], [4.663, 8.861, 24.561], [6.412, 7.715, 24.14], [9.964, 5.886, 15.081], [10.0, 4.234, 19.016], [9.912, 7.72, 24.137], [3.347, 2.283, 18.157], [4.931, 7.371, 20.277], [6.41, 2.466, 24.133], [8.164, 5.053, 23.04], [4.662, 6.421, 24.517], [1.454, 8.329, 16.377], [4.474, 9.794, 20.897], [3.395, 4.726, 15.087], [2.778, 4.788, 19.304], [7.66, 7.232, 20.106], [3.907, 0.572, 10.2], [4.53, 8.601, 17.147], [0.42, 5.177, 12.72], [9.246, 7.432, 13.015], [2.689, 1.989, 14.925], [4.767, 1.448, 13.95], [1.165, 2.073, 17.434], [8.766, 2.852, 14.138], [9.805, 1.809, 18.756], [4.965, 6.074, 17.901], [7.24, 1.568, 17.699], [4.323, 0.028, 12.49], [4.861, 8.173, 11.716], [9.132, 1.346, 11.598]]}, "structure_after_r2SCAN": {"cell_angstrom": [10.5, 10.5, 30.0], "elements": "O Si O Si O O O O O O Si O Si O O O O Si O Si O O O Si O O Si O O O O Si Si Si O O Si O Si O O O O O O O Si Si Si O Si O Si Si O Si O O O O Si O Si Si O O O O O O Si O O Hf O O O O O O O Hf O O Hf O O Hf Hf Hf Hf O O O O O Hf O O O O O Hf O Hf Hf Hf O Hf O Hf Hf O O O Hf O Hf Hf O O O O Hf O O O O O O Hf O O Hf O O Hf O O Hf Hf O O O Ba Ba O Ba Ba O O O Y Y Ba O O O O Ba O", "tags": "10001100010110110101101110011001111100011100111000100111100001000000010011211212221112221112221121211221212112211211211221221222211222112112221111111111111111111", "positions_angstrom": [[1.074, 3.494, 10.422], [8.499, 0.38, 6.655], [6.005, 5.307, 8.248], [9.253, 5.872, 7.19], [6.953, 0.981, 10.069], [7.954, 6.177, 10.73], [2.183, 1.842, 8.436], [8.112, 10.235, 8.099], [0.698, 2.908, 6.516], [6.92, 3.844, 10.217], [9.8, 2.844, 7.363], [0.169, 5.904, 10.236], [0.965, 2.132, 9.543], [5.594, 0.103, 7.629], [2.71, 5.324, 11.314], [1.107, 0.924, 10.604], [1.512, 9.627, 8.105], [9.257, 8.757, 11.994], [10.091, 1.973, 8.699], [9.292, 6.748, 10.021], [4.332, 3.8, 9.949], [7.318, 10.379, 5.643], [6.016, 9.202, 9.659], [10.609, 6.53, 13.527], [7.878, 9.632, 12.01], [7.854, 5.862, 6.358], [1.434, 7.113, 6.341], [8.545, 5.456, 17.978], [2.904, 8.53, 10.014], [1.994, 0.681, 6.076], [9.397, 4.352, 7.729], [0.153, 0.749, 11.912], [2.4, 8.336, 14.524], [1.117, 4.976, 11.147], [5.431, 5.503, 11.547], [0.83, 1.525, 13.15], [5.011, 2.874, 6.44], [5.503, 6.865, 6.14], [4.252, 7.87, 6.148], [9.517, 8.263, 10.495], [0.57, 0.81, 15.676], [6.887, 1.478, 12.765], [9.069, 6.907, 8.454], [4.816, 9.271, 5.432], [10.489, 9.727, 12.367], [2.228, 9.89, 14.08], [4.121, 4.466, 11.44], [2.5, 8.381, 8.496], [2.096, 2.129, 6.832], [8.59, 2.023, 6.633], [1.616, 0.851, 14.465], [5.71, 4.23, 5.859], [5.738, 3.947, 9.124], [7.055, 4.989, 11.411], [7.61, 4.572, 12.802], [7.61, 0.735, 11.564], [1.477, 7.396, 13.548], [1.685, 7.072, 7.961], [0.053, 6.23, 6.222], [9.991, 10.393, 6.349], [1.025, 9.971, 6.575], [4.114, 3.475, 12.678], [6.66, 10.376, 8.811], [6.28, 5.552, 6.647], [3.852, 8.416, 7.615], [5.303, 1.534, 5.558], [3.381, 3.003, 6.406], [5.571, 2.79, 7.985], [1.128, 8.597, 5.746], [3.902, 7.758, 14.459], [5.718, 0.02, 6.006], [2.946, 6.941, 5.655], [7.025, 9.663, 18.404], [8.777, 0.314, 18.674], [6.872, 9.163, 22.369], [2.594, -0.009, 17.982], [6.699, 3.646, 18.508], [6.87, 3.916, 22.37], [5.725, 3.13, 15.478], [8.623, 3.59, 24.181], [8.622, 8.841, 24.182], [5.12, 5.03, 22.664], [5.181, 1.804, 20.042], [1.953, 2.319, 19.936], [3.362, 0.941, 19.685], [10.371, 9.164, 22.366], [1.629, 1.148, 24.129], [8.621, 10.279, 22.656], [10.664, 5.335, 16.772], [10.624, 2.97, 20.272], [6.634, 5.768, 18.944], [10.374, 1.189, 22.175], [5.123, 1.148, 24.128], [3.369, 3.917, 22.371], [5.33, 0.46, 15.831], [10.114, 9.521, 18.166], [5.123, 10.278, 22.657], [5.511, 4.73, 20.489], [1.62, 3.588, 24.189], [2.882, 7.704, 18.82], [8.52, 2.241, 19.937], [6.872, 6.44, 22.179], [3.371, 7.694, 23.76], [8.616, 4.701, 20.611], [3.371, 2.441, 23.756], [8.698, 3.298, 17.931], [10.372, 2.443, 23.757], [9.7, 3.63, 16.27], [1.408, 8.815, 17.898], [1.617, 8.841, 24.183], [1.621, 5.028, 22.663], [9.842, 6.06, 19.721], [8.473, 10.079, 20.563], [3.374, 1.194, 22.169], [1.919, 4.456, 16.697], [3.652, 8.182, 20.499], [5.117, 3.588, 24.184], [6.918, 8.798, 20.127], [5.69, 1.964, 16.977], [10.375, 3.913, 22.37], [8.614, 1.151, 24.126], [1.173, 4.952, 20.619], [1.628, 6.4, 24.133], [1.62, 10.28, 22.656], [10.944, 6.842, 18.204], [3.376, 6.444, 22.176], [3.37, 9.168, 22.374], [10.371, 6.44, 22.179], [8.623, 6.4, 24.134], [2.166, 9.832, 20.473], [6.643, 2.938, 20.451], [6.87, 1.19, 22.17], [5.123, 8.837, 24.182], [6.872, 7.692, 23.761], [10.241, 6.072, 15.005], [10.452, 4.244, 18.724], [10.372, 7.696, 23.758], [3.849, 2.25, 17.89], [5.41, 7.368, 19.878], [6.87, 2.442, 23.754], [8.623, 5.03, 22.661], [5.122, 6.397, 24.138], [1.896, 8.227, 16.081], [4.93, 9.79, 20.516], [4.021, 4.951, 15.034], [3.246, 4.738, 19.032], [8.113, 7.238, 19.743], [3.898, 0.535, 10.064], [4.955, 8.621, 16.77], [0.434, 5.162, 12.635], [9.378, 7.459, 12.966], [2.784, 1.878, 14.929], [4.857, 1.487, 13.789], [1.701, 2.059, 17.044], [8.72, 2.835, 14.053], [10.303, 1.811, 18.438], [5.45, 6.031, 17.482], [7.764, 1.572, 17.299], [4.421, 0.095, 12.328], [4.869, 8.18, 11.703], [9.181, 1.358, 11.572]]}, "run_times": ["melt and quench of 2 cells with the learned potential PET-MAD, 64 runs (161 atoms): 1,936 to 6,638 s each on 4 vCPUs (AMD EPYC, Intel Xeon).", "r²SCAN relaxation, 128 runs (161 atoms): 107 to 960 s each on 16 vCPUs (AMD EPYC, Intel Xeon).", "HSE06 single point, 4 runs (161 atoms): 423 to 945 s each on 16 vCPUs (AMD EPYC, Intel Xeon)."]}